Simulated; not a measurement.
{"step": "CH3NH* → CH3N* + H*", "face": "CoSi₂(111)", "about": "Part of a network of reactions for the thermal atomic layer deposition of CoSi2 on itself. The slab was cut from the crystal at rev-vdW-DF2's lattice (a = 5.349 Å), and is 10.7 Å thick, with its lowest 50% of atoms held and Si outermost. In rev-vdW-DF2 it had the lowest surface energy of 18 endings of 9 low-index faces that aren't polar, each in its smallest cell, at chemical potentials midway between those of the film's equilibria with its two neighbouring solids. In rev-vdW-DF2's tests of this slab with Cl, CO and an adatom, a finer k-mesh than the energies' moved an energy of adsorption by up to 0.02 eV (1.6%), a wider cell (where the site was the same) by 0.01 eV (1.2%), and more held layers by 0.09 eV (7.5%), where the percentages are of those energies' mean size.", "method": "Plane-wave PAW DFT in our DFT code. rev-vdW-DF2 made the structures and vibrations, from starts that learned potentials proposed, and r²SCAN+rVV10, optB88-vdW and RPBE are single points on those structures. optB88-vdW is close kin to rev-vdW-DF2, so their agreement shows little, and RPBE has no dispersion, so it binds large fragments too weakly. A star marks what is adsorbed. Each fragment is alone in its cell on a clean face, where a film that grows is crowded and rough. Energies are electronic, with no zero-point energy unless they say so. The slab is Co36Si72, with its lowest 54 atoms held, in a cell of 1.12 nm² by 27.5 Å, with a dipole correction. Its k-mesh is 2×2 shifted for structures and 3×3 shifted for energies, which are extrapolated from a Gaussian smearing of 0.2 eV. Each energy had a search for lower electronic states. rev-vdW-DF2's also tested for a magnet, and the other methods have spin only where it found one. Wavenumbers are with the slab held still, so by the reduced mass the stretch of a bond to one of its atoms is too low, by up to about half where that atom is much the lighter. Reactants and products are each at their lowest found, and apart, from runs that aren't among those timed here. Atoms count as bonded within 1.22 times the sum of their covalent radii plus 0.1 Å, and hollows of different stacking aren't told apart.", "search": "The learned potential PET-MAD began 18 scans and 40 guesses with the bonds half made, and refined the lowest, which it also tried at 24 other places. Another learned potential climbed from 32 copies of the lowest tops. DFT tried 2 of the lowest paths, and a lower one may exist. Moves between sites and conformers are taken to be faster than the step. One calculator jumped between all these structures, which is the likely cause of any warning on its trajectory's energy.", "known_errors": ["Against 15 barriers of small molecules on Ru, Rh, Ir and NiAl, derived from measurements (three are those of functionals that match molecular beams, one of them RPBE), the mean absolute error was 0.41 eV (46% of the mean size) in rev-vdW-DF2, 0.50 (55%) in r²SCAN+rVV10, 0.35 (39%) in optB88-vdW and 0.16 (18%) in RPBE. On average rev-vdW-DF2 put the 7 from the gas 0.56 eV (77%) too low, the 5 splittings on the surface 0.29 eV (31%) too low and the 3 recombinations 0.28 eV (22%) too high. In rev-vdW-DF2, 29 differences between them of over 0.2 eV (0.87 on average) were 58% off, and 86% had the right sign. So rev-vdW-DF2 missed our pass mark (0.2 eV and 25%, with differences under 50% off and 85% right in sign). RPBE met it. Trends between faces are barely tested. No measured case had a halogen, a precursor or a large ligand, or was on Mo or a silicide.", "A random 162 steps were searched again on PET-MAD alone, about three times as hard and from another seed. In rev-vdW-DF2 its top was over 0.1 eV lower (about 14% of a typical barrier) in 24, and that much higher in 11. Only 10 of the lower ones were converged saddles that lead to the products, and those were at most 0.5 eV lower.", "As a test of the program alone, VASP made r²SCAN+rVV10 single points on the same structures for 1099 steps of smaller fragments without spin. Its barriers differed from our DFT code's by a mean 0.004 eV (0.6% of their mean size), and by at most 0.03."], "outcome": "The top is a saddle that was converged on DFT's forces, with a negative curvature along its mode. DFT relaxations from its two sides gave the structures before and after it. Those could stop at 0.05 eV/Å, so either may be a shelf and no true minimum.", "top_above_the_reactants_eV": {"rev-vdW-DF2": 1.48, "r²SCAN+rVV10": 1.58, "optB88-vdW": 1.48, "RPBE": 1.5, "range": "0.10 eV, 7% of their mean size (0.10 eV without RPBE)"}, "reaction_energy_eV": {"rev-vdW-DF2": 0.75, "r²SCAN+rVV10": 0.81, "optB88-vdW": 0.75, "RPBE": 0.74, "range": "0.07 eV, 9% of their mean size (0.06 eV without RPBE)", "signs": "agree"}, "rates": {"about": "By transition-state theory, at kT/h over the highest in free energy of the top and the two sides, with no tunnelling, diffusion or count of equivalent paths. Where two fragments meet, a constant is per site, and is to be multiplied by both coverages. The adsorbate's atoms vibrate harmonically on a rigid slab, with imaginary modes and those under 50 cm⁻¹ raised to that, which understates the entropy of what is loosely bound.", "°C": [200, 300, 400], "forward": {"rev-vdW-DF2_zero_point_change_to_the_top_eV": -0.22, "rev-vdW-DF2_prefactor_over_the_top_at_300_°C_per_s": "1.2e+13", "log10_rate_constant_per_s": {"rev-vdW-DF2": [-0.4, 2.0, 3.7], "r²SCAN+rVV10": [-1.5, 1.1, 3.0], "optB88-vdW": [-0.5, 2.0, 3.7], "RPBE": [-0.7, 1.8, 3.6], "range": [1.1, 0.9, 0.7], "range_without_RPBE": [1.1, 0.9, 0.7]}}, "backward": {"rev-vdW-DF2_zero_point_change_to_the_top_eV": -0.04, "rev-vdW-DF2_prefactor_over_the_top_at_300_°C_per_s": "2.7e+12", "log10_rate_constant_per_s": {"rev-vdW-DF2": [5.1, 6.4, 7.3], "r²SCAN+rVV10": [4.5, 6.0, 6.9], "optB88-vdW": [5.0, 6.3, 7.3], "RPBE": [4.6, 6.0, 7.0], "range": [0.6, 0.4, 0.4], "range_without_RPBE": [0.6, 0.4, 0.4]}}}, "in_rev-vdW-DF2": {"apart": {"CH3NH*": "N to 1 Co and 1 Si", "CH3N*": "N to 1 Co and 1 Si", "H*": "H to 1 Co and 1 Si"}, "along_the_path": {"before": {"eV_against_the_top_on_the_structures_mesh": -1.47, "parting_N5–H6_Å": 1.03, "bonded": "N to 1 Co and 1 Si"}, "top": {"eV_against_the_top_on_the_structures_mesh": 0.0, "parting_N5–H6_Å": 1.6, "bonded": "N to 1 Co and 1 Si; H to 1 Co and 1 Si"}, "after": {"eV_against_the_top_on_the_structures_mesh": -0.25, "parting_N5–H6_Å": 2.25, "bonded": "N to 1 Co and 1 Si; H to 1 Co and 1 Si"}}, "at_the_top": {"bonds_to_the_slab_Å": {"N5–Si(s)": [1.71], "N5–Co(s)": [2.08], "H6–Co(s)": [1.62], "H6–Si(s)": [1.78]}, "own_bonds_Å": {"C1–H2": 1.1, "C1–H3": 1.11, "C1–H4": 1.1, "C1–N5": 1.45}, "bader_charge_e": -1.18, "bader_charges_e": {"C1": 0.35, "H2": 0.02, "H3": -0.0, "H4": 0.01, "N5": -1.42, "H6": -0.14}, "work_function_eV": {"clean": 5.15, "with_it": 4.84}, "d_band_centre_of_the_bonded_atoms_when_clean_eV": -1.26, "largest_move_of_a_slab_atom_Å": 0.25, "wavenumbers_cm-1": "954i 115 164 201 259 331 535 730 1056 1070 1125 1388 1414 1415 1427 2848 2938 2971", "structure_Å": "C1 0.00 0.00 2.39; H2 0.56 -0.53 3.17; H3 0.61 0.87 2.08; H4 -0.94 0.38 2.83; N5 -0.29 -0.92 1.31; H6 -1.86 -0.89 0.97; Co(s) -1.26 -0.33 -0.43; Si(s) 0.76 -1.54 0.11; Si(s) -3.26 -1.48 0.03"}}, "run_times": ["a search for a fragment's poses with the learned potential PET-MAD (114 atoms): 260 s on 16 vCPUs (AMD EPYC).", "a search for a step's saddles with the learned potential PET-MAD (114 atoms): 687 s on 16 vCPUs (AMD EPYC).", "rev-vdW-DF2 search for a saddle and its ends in our DFT code, with the learned potential PET-MAD choosing the steps (114 atoms): 802 s on 16 vCPUs (AMD EPYC).", "rev-vdW-DF2 relaxation of a slab in our DFT code (108 atoms): 32 s on 16 vCPUs (AMD EPYC).", "rev-vdW-DF2 single point on a slab in our DFT code, with a search for lower electronic states, 3 runs (108 to 114 atoms): 19 to 452 s each on 16 vCPUs (AMD EPYC).", "r²SCAN+rVV10 single point on a slab in our DFT code, with a search for lower electronic states, 2 runs (108 to 114 atoms): 115 to 239 s each on 16 vCPUs (AMD EPYC).", "optB88-vdW single point on a slab in our DFT code, with a search for lower electronic states, 2 runs (108 to 114 atoms): 45 to 107 s each on 16 vCPUs (AMD EPYC).", "RPBE single point on a slab in our DFT code, with a search for lower electronic states, 2 runs (108 to 114 atoms): 34 to 54 s each on 16 vCPUs (AMD EPYC).", "searches for saddles and their ends with a learned potential, and not DFT (114 atoms): 21 s on one shared H100.", "rev-vdW-DF2 force constants of an adsorbate by finite differences in our DFT code (114 atoms): 918 s on 16 vCPUs (AMD EPYC)."]}